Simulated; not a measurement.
{"formula": "Ag2HgCl4", "space_group": "I-4", "property": "relaxed structure and formation energy", "method": {"name": "r²SCAN+rVV10", "program": "dft"}, "notes": ["A learned potential took the relaxation's first steps, and DFT finished it. No distortion of lower symmetry was looked for, except any that an order of spins or orbitals brings, so the crystal may be unstable against one.", "The values with spin–orbit coupling rest on a further run, with no atom moved. All the others leave it out.", "The hull is built from a list of measured and predicted phases of these elements, in the same method. Most of those were relaxed by a learned potential and then loosely by DFT, which in a few left the potential's cell as it was.", "In our tests the cohesive energies of 22 transition metals missed by 0.4 eV per atom on average, and a compound carries its elements' errors in proportion.", "A label such as Ag1 counts that element's sites, in the structure's order.", "The formation energy is relative to fcc Ag, solid Hg and Cl₂ molecules.", "r²SCAN+rVV10 puts Cu's and Ag's filled d levels too high, so such a compound's gap is typically 1 to 2 eV too narrow, and can close."], "caution": "Some of these results are doubtful; see the notes after them.", "values": {"formation_energy_eV_per_atom": -0.676, "energy_above_hull_meV_per_atom": 71, "cohesive_energy_eV_per_atom": 2.44, "band_gap_eV": 1.05, "gap_is_direct": false, "least_direct_gap_eV": 1.28, "density_g_per_cm3": 5.53, "volume_Å3_per_atom": 23.93, "magnetic_order": "none", "formation_energy_with_spin_orbit_eV_per_atom": -0.671, "band_gap_with_spin_orbit_eV": 1.04, "least_direct_gap_with_spin_orbit_eV": 1.26, "dimensions_of_bonding": 3, "is_polar": false, "nearest_neighbours_Å": {"Hg–Cl": 2.54, "Ag–Cl": 2.6}, "neighbours": {"Ag1": "4 Cl at 2.61 Å [AgCl₄, with angles of 100 and 130°]", "Ag2": "4 Cl at 2.60 Å [AgCl₄, with angles of 96 and 142°]", "Hg": "4 Cl at 2.54 Å [HgCl₄, with angles of 101 and 128°]", "Cl": "1 Hg at 2.54 Å and 2 Ag at 2.60 and 2.61 Å"}, "shortest_distances_of_other_pairs_Å": {"Ag–Ag": 3.81, "Ag–Hg": 3.81}, "lowest_mixture_of_other_formulas": [{"formula": "AgCl", "space_group": "Fm-3m", "share_of_atoms": 0.571, "formation_energy_eV_per_atom": -0.673, "structure_is_from": "the Materials Project"}, {"formula": "HgCl2", "space_group": "Pnma", "share_of_atoms": 0.429, "formation_energy_eV_per_atom": -0.845, "structure_is_from": "the Materials Project"}], "energy_above_that_mixture_meV_per_atom": 71}, "structure": {"cell": {"a": 6.564, "c": 7.774}, "sites": [["Ag", "2a", 0, 0, 0], ["Ag", "2c", 0, 0.5, 0.25], ["Hg", "2b", 0, 0, 0.5], ["Cl", "8g", 0.2302, 0.2608, 0.6424]], "relaxed_in": "r²SCAN+rVV10", "before_relaxation": {"source": "a calculated one from the Open Quantum Materials Database", "space_group": "I-4", "cell": {"a": 5.93, "c": 11.722}, "sites": [["Ag", "2a", 0, 0, 0], ["Ag", "2c", 0, 0.5, 0.25], ["Hg", "2b", 0, 0, 0.5], ["Cl", "8g", 0.2346, 0.2566, 0.6285]]}}, "notes_on_the_results": {"notes": ["The crystal's relaxation moved far from the starting structure.", "Through its 4 Cl, each Ag shares corners with 4 Ag (Ag–Cl–Ag 94°) and 4 Hg. Through its 4 Cl, Hg shares corners with 8 Ag.", "Another structure of this formula, one built by analogy with a form of Ag₂HgI₄, in space group I-4 too but with its atoms arranged differently, lies 15 meV per atom above the crystal.", "No lower state came from starting with parallel or opposed spins.", "The band gap is indirect, from the zone-boundary point k = (0, 0, 1) to Γ. The least direct gap lies at Γ. Here k is in the reciprocal axes of the conventional cell."], "on_the_method": {"known_error": "On compounds with a large volume per atom in our tests, it missed measured formation enthalpies by 0.06 eV per atom and volumes by 1.7% on average. Its competing phases and elements may have used any of our builds. Put on one zero, their energies agreed within 0.13 meV per atom in nine of ten, but about one magnetic run in fifty ended in another state."}}, "run_times": {"relaxation_and_ground_state": ["The learned potential PET-MAD, first guess at the structure, which DFT may not use (7 atoms): 13 s on 4 vCPUs (Intel Xeon).", "r²SCAN+rVV10 single point, 5 runs (7 atoms): from 5 s (45 k-points) to 15 s (6×6×6 k-mesh) on 4 vCPUs (Intel Xeon), summing to 48 s.", "r²SCAN+rVV10 relaxation, 2 runs (7 atoms, 4×4×4 k-mesh): 8 s (2 steps) and 25 s (12 steps) on 4 vCPUs (Intel Xeon).", "r²SCAN+rVV10 single point with band energies, 3 runs (7 atoms, 4×4×4 k-mesh): from 7 s (bands at 6 k-points) to 26 s (bands at 75 k-points) on 4 vCPUs (Intel Xeon), summing to 43 s.", "r²SCAN+rVV10+SOC single point with band energies (7 atoms, 45 k-points, bands at 10 k-points): 11 s on 4 vCPUs (Intel Xeon).", "Together these used 9.9 vCPU-minutes."]}}